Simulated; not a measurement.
{"property": "adsorption energy", "adsorbate": "BuPO3H2", "adsorbate_name": "butylphosphonic acid", "adsorbate_formula": "C4H11O3P", "surface": "TiN(111), with a full layer of O in the places of the next N", "series": ["Adsorption of butyl compounds, BuX, on TiN(111), with a full layer of O in the places of the next N, changing the head group X", "Adsorption of BuPO3H2 on TiN(111), changing how the surface is ended"], "definition": "The energy of the slab with one adsorbate, less those of the relaxed clean slab and the free adsorbate, so that a negative one means binding. It has no zero-point, thermal or spin–orbit term.", "method": "Plane-wave PAW DFT, with a dipole correction and Gaussian smearing of 0.2 eV, extrapolated to none. r²SCAN+rVV10 relaxed the slabs at a cutoff of 570 eV with a shifted 2×2 mesh, and their energies are single points with a shifted 3×3 mesh. rev-vdW-DF2 and vdW-DF2 each relaxed the lowest structure and its references again, with no search of its own (so a looser form may be lower in it) and with the slab scaled to its own lattice, at 510 eV (570 for vdW-DF2). The free adsorbate is in a box, at Γ with 0.01 eV of smearing, relaxed from a conformer that the learned potential OrbMol chose. The DFT code's cutoffs are the middle of a smooth edge, and its single points have its search for lower electronic states. The slab's runs have no spin.", "slab": "The slab was cut from the bulk crystal, with 7 atomic layers, of which 4 are Ti. The lowest 3 are held at the bulk's places. A held layer of O covers its back. Its pattern was then repeated in a wider cell. Its cell has 76 Ti, 57 N and 38 O, and one adsorbate on one side, which is 0.68 per nm².", "search": "The learned potential PET-MAD with D3 and another learned potential proposed poses from 240 starts and 48 further moves. DFT took a few steps in 16 trials, and went on to relax 6. The search was for the whole molecule, and didn't look for its reactions, whose products may lie much lower. Starts were put in contact, so a barrier may lie between the gas and a structure here.", "known_errors": "This sort of face wasn't checked against measurements. On others r²SCAN+rVV10 mostly bound small adsorbates too strongly, with mean errors of 23% for atoms, radicals and CO on bare metals, 31% for other molecules there and 41% on bare conducting compounds. Against the RPA on its own structures, on Cu, Ru, Mo and TiN, r²SCAN+rVV10 bound molecules more strongly by 0.42 eV on average (44%, in 38 cases), and atoms and radicals by 0.45 eV (12%, in 17). rev-vdW-DF2 did so by 21% and 13%. In 70 random cases, two searches that were at least as thorough as this one differed by over 0.05 eV in five (by up to 1.2 eV, or about 50%), and in a sixth only one of them found a minimum with the molecule whole. So a lower structure is missed in a few per cent or more. In 25 cases, 1.3 to 2 times the area moved the energy by 0.02 eV on average (1%), and 0.19 at most. On ten metallic faces two more held layers moved CO's and O's energies by 0.06 eV on average (2%), and by 0.13 at most.", "notes": ["The full, ordered layer is an idealised ending."], "adsorption_energy_eV": {"r²SCAN+rVV10": -2.05, "rev-vdW-DF2": -1.86, "vdW-DF2": -2.36}, "agreement": "The 3 functionals agree on the sign. They span 0.50 eV, or 24% of r²SCAN+rVV10's value.", "lower_product_from_another_start": {"about": "So in r²SCAN+rVV10 the whole adsorbate is at best metastable. The barrier to this wasn't calculated and may be high, and other products may lie lower.", "binding": "It is split into C4H10O3P (bonded to the surface's Ti) and H (bonded to the surface's O). Within the adsorbate 1 O–H bond opened. Within the slab 3 Ti–N bonds opened.", "energy_from_the_same_zero_eV": {"r²SCAN+rVV10": -2.11, "rev-vdW-DF2": -1.89, "vdW-DF2": -2.5}}, "in_r²SCAN+rVV10": {"geometry": {"about": "A bond here is a distance within 0.4 Å of the sum of two covalent radii, or 0.3 Å with H.", "binding": "1 of its O is bonded to 1 Ti of the surface. It donates 1 hydrogen bond. Within the slab 3 Ti–N bonds opened.", "bonds_to_the_surface": {"adsorbate O (which had bonds to 1 P) to surface Ti (which had 3 N and 3 O among its neighbours)": {"ang": [1.91], "bond_index_ICOBI": [0.65]}}, "hydrogen_bonds_ang": [{"adsorbate O–H···O": 1.44}], "height_of_its_lowest_O_over_the_outermost_O_ang": 2.5, "its_most_changed_bonds_free_and_adsorbed_ang": {"O–H": [[0.964, 1.054], [0.963, 0.965]], "P–O": [[1.468, 1.541], [1.601, 1.537], [1.604, 1.575]], "P–C": [[1.787, 1.774]]}, "largest_move_in_the_slab_but_for_H_ang": {"Ti": 1.6}, "shortest_distance_to_its_periodic_images_ang": 5.71}, "parts_of_the_energy_eV": {"straining_the_slab": 1.6, "straining_the_adsorbate": 0.74, "between_its_periodic_images_without_the_slab": -0.01, "joining_the_two_in_those_shapes": -4.38}, "rVV10's_term_within_the_whole_eV": -0.42, "bader_charges_e": {"net_on_the_adsorbate's_atoms": 0.13, "at_its_closest_bonds_before_and_after": {"adsorbate O (which had bonds to 1 P)": [-1.54, -1.47], "surface Ti (which had 3 N and 3 O among its neighbours)": [2.09, 2.25]}}, "dipole_of_the_free_adsorbate_debye": 1.45, "work_function_clean_and_covered_eV": [5.63, 4.24], "d_band_centre_of_the_clean_site_from_the_fermi_level_eV": {"Ti": 0.69}, "structure": {"about": "In Å, from the slab's nearest atom, with z along the outward normal.", "cell_ang": [[13.02, 0.0, 0.0], [-6.51, 11.276, 0.0], [0.0, 0.0, 33.0]], "adsorbate": ["C 4.43 -5.10 3.20", "C 3.06 -4.43 3.19", "C 3.17 -2.91 3.14", "C 1.79 -2.27 2.96", "P 1.75 -0.49 3.05", "O 3.01 0.16 2.45", "O 0.45 0.08 2.45", "O 1.72 -0.16 4.59", "H 5.00 -4.82 2.31", "H 5.01 -4.80 4.08", "H 4.34 -6.18 3.21", "H 2.49 -4.72 4.08", "H 2.49 -4.77 2.32", "H 3.65 -2.54 4.06", "H 3.81 -2.61 2.31", "H 1.36 -2.54 2.00", "H 1.08 -2.61 3.73", "H 0.24 0.03 1.42", "H 1.75 0.78 4.79"], "nearest_atoms_of_the_slab": ["O 0.00 0.00 0.00", "Ti 3.40 0.39 0.59", "O 0.33 -2.96 -0.08", "O 3.07 -4.15 -0.09", "O 5.82 -5.34 -0.08", "O 2.71 -1.19 0.03", "O 5.45 -2.37 -0.06", "O 2.38 1.78 0.05", "Ti 0.70 1.56 -1.10", "Ti 1.03 -1.36 -1.12", "Ti -1.72 -0.19 -1.02", "O 5.14 0.60 0.10", "O 0.67 -5.92 -0.08", "O -0.36 2.97 -0.08", "Ti 3.76 -2.54 -1.10", "O 3.41 -7.11 -0.07", "Ti 1.37 -4.32 -0.99", "Ti 4.09 -5.53 -1.02", "O -2.41 -1.78 -0.08", "O -2.76 1.19 -0.08", "Ti 6.47 -3.72 -0.97", "N 4.47 -1.03 -2.29", "N 4.12 2.03 -2.29", "N 1.64 0.20 -2.30"]}}, "as_the_other_functionals_relaxed_it": {"rev-vdW-DF2": {"lattice_longer_by_percent": 0.1, "bond_from_its_O_to_Ti_ang": 1.92}, "vdW-DF2": {"lattice_longer_by_percent": 2.5, "bond_from_its_O_to_Ti_ang": 1.98}}, "orbital_levels_from_the_vacuum_eV": {"about": "An empty level within 1.2 eV of the vacuum is left out.", "r²SCAN+rVV10": {"free_adsorbate": {"highest_filled": -7.17}}}, "runs_below": "They are those on the slab with its adsorbate, and any that ran out of memory. The references' had like inputs, and are left out with their warnings. The first steps were stopped after six on purpose, which the DFT code can call a failure.", "run_times": ["relaxations with a learned potential, and not DFT (190 atoms): 114 s on one shared H100.", "search for poses with the learned potential PET-MAD-S 1.6.0 and D3 (190 atoms): 2,214 s on 16 vCPUs (AMD EPYC).", "run in the DFT code that needed more memory, 16 runs: 168 to 840 s each on 8 vCPUs (AMD EPYC, Intel Xeon).", "r²SCAN+rVV10 first steps from several poses in the DFT code, 5 runs (190 atoms): 2,037 to 4,613 s each on 16 vCPUs (AMD EPYC, Intel Xeon).", "r²SCAN+rVV10 relaxation, 6 runs (190 atoms): 1,231 to 3,091 s each on 16 vCPUs (AMD EPYC, Intel Xeon).", "r²SCAN+rVV10 single point, 2 runs (190 atoms): 433 to 1,044 s each on 32 vCPUs (Intel Xeon).", "rev-vdW-DF2 relaxation, 2 runs (190 atoms): 774 to 806 s each on 16 vCPUs (AMD EPYC).", "rev-vdW-DF2 single point, 2 runs (190 atoms): 140 to 195 s each on 32 vCPUs (Intel Xeon).", "vdW-DF2 relaxation, 2 runs (190 atoms): 1,462 to 3,587 s each on 16 vCPUs (Intel Xeon).", "vdW-DF2 single point, 2 runs (190 atoms): 194 to 266 s each on 32 vCPUs (Intel Xeon).", "run in the DFT code that needed more memory: 967 s on 16 vCPUs (AMD EPYC)."]}